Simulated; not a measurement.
{"material": "amorphous SiO₂/largely crystalline HfO₂ with an oxide layer of 75% Ga and 25% Eu", "family": "dipole layers between amorphous silica and largely crystalline hafnia", "design": {"dopant": "Eu", "codopant": "Ga", "share": 75}, "added_cations_1e14_per_cm2": {"Eu": 1.81, "Ga": 5.44}, "method": "Learned potentials made this structure. NEP89 quenched the two films, and PET-MAD relaxed them, and then, with every mass set to 25 u, melted the middle of the stack at 5000 K, held it at 3200 K for 4.5 ps, cooled it to 1400 K in 9 ps and then to 100 K, and relaxed it. r²SCAN in VASP at 420 eV (PAW, Γ point, dipole correction) then relaxed it for up to 12 steps, towards 0.12 eV/Å. Atoms tagged 0 stayed where the potentials put them, and those tagged 2 moved as one body. A threshold shift is the vacuum step of a blank, which is the same stack with a layer of HfO₂, less this stack's. The learned potential is poor for open 4f shells, so it melted Y in place of Eu, and only the DFT relaxation tells the two apart. There Eu is trivalent, with its 4f electrons held in the core, so their levels are left out of the gap. Our DFT code has no PAW file of Eu, Gd or Yb with 4f in the core, so VASP calculated these cells. The undoped ones are our DFT code's.", "check_against_measurements": "This method missed its check: for six elements, differences between mean shifts were 0.32 V off, where 0.25 was allowed and predicting no change gives 0.44. That supports a large change's direction, and not its size. The other quantities are unchecked. No measured shift was compared for Eu. No measured shift was compared for Ga.", "limits": "There is no silicon channel, gate metal or fixed charge, and the layer was put at the interface by hand. The potentials have no explicit long-range electrostatics. PET-MAD's energies favour large dipoles more than r²SCAN's do, so it probably exaggerates differences between layers. The slab's free faces can set its gap. The melt's height is fixed by an assumed volume for each oxide, which the added thickness mostly repeats.", "note": "This is one small glass. Its step scatters from glass to glass by 0.6 to 1.2 V, depending on the layer, so only the mean of many is a prediction. A state's shares are of its weight inside VASP's PAW spheres, and another division would give other shares.", "zero_of_the_shifts": "The blank only adds HfO₂ to HfO₂, which should shift nothing, yet its vacuum step lies 0.26 ± 0.05 V from that of the stack with no layer, for an unknown cause. So the zero of these shifts is unsure by about that much, and those from the blank were mostly more negative than the measured ones. This layer's mean shift is negative from the blank and positive from the stack with no layer, so the calculation doesn't show which way it moves a threshold.", "threshold_shift_of_all_cells_V": {"mean": -0.096, "standard_error": 0.076, "cells": 128, "mean_from_the_stack_with_no_layer": 0.169}, "r2SCAN": {"vacuum_step_hafnia_less_silica_eV": -1.188, "slab_gap_eV": 4.089, "highest_filled_state_shares": {"Si": 0.0, "O": 0.92, "Hf": 0.07, "Ga": 0.01, "Eu": 0.0}, "lowest_empty_state_shares": {"Si": 0.0, "O": 0.22, "Hf": 0.61, "Ga": 0.11, "Eu": 0.05}, "threshold_shift_V": -0.352, "largest_force_left_eV_per_angstrom": 0.697, "dopants": {"Eu": {"effective_coordination_number": 4.6, "oxygen_bond_angstrom": 2.297, "share_of_its_oxygens_on_Si": 0.3, "share_of_its_oxygens_on_Hf": 0.6}, "Ga": {"effective_coordination_number": 4.09, "oxygen_bond_angstrom": 1.883, "share_of_its_oxygens_on_Si": 0.16, "share_of_its_oxygens_on_Hf": 0.74}}, "Si_O_Si_bridges": 43, "oxygens_on_one_Si": 10, "O_O_bonds": 0}, "structure_from_the_learned_potentials": {"cell_angstrom": [10.5, 10.5, 29.0], "elements": "Si O Si O O O O Si Si Si O Si Si O O O O O Si O O O Si Si O O Si O O Si Si O Si O O O O O Si O O Si O O O O O Si Si O O O O Si Si O O O O O O Si Si O O O O Si O Si O O O Hf Hf O Hf Hf O Hf Hf O O O O O O O O O Hf Hf Hf O O O O O O O Hf Hf Hf Hf O O O O Hf O O O Hf O O Hf O O O O O Hf O O O O O Hf O O O O Hf O Hf Hf Hf Hf O O O O O Hf Ga O Ga O O Eu O O O O O Ga Ga O Eu O O Ga Ga O", "tags": "11111001000011011001110101010110000100111000010100101100000111001011101122211121121121111122211112121112121211111212221211212212111211111211122111111111111111111111", "positions_angstrom": [[6.669, 5.721, 9.715], [9.121, 9.711, 12.311], [1.509, 4.381, 10.534], [4.444, 1.942, 14.792], [1.459, 3.176, 11.569], [4.228, 0.771, 6.041], [3.615, 0.023, 8.395], [9.699, 6.296, 10.033], [8.544, 1.323, 6.156], [1.654, 8.799, 6.661], [7.317, 7.693, 6.138], [6.32, 3.353, 6.193], [6.562, 6.764, 13.542], [5.191, 6.444, 9.906], [10.498, 6.438, 8.582], [7.037, 7.325, 14.973], [8.201, 5.648, 10.387], [3.289, 8.769, 6.492], [4.272, 9.977, 7.01], [7.376, 10.207, 9.982], [3.601, 1.613, 12.24], [7.322, 7.648, 12.349], [1.027, 1.058, 5.872], [5.763, 2.775, 9.265], [3.034, 5.487, 8.058], [6.634, 1.947, 10.337], [7.544, 6.204, 6.78], [9.503, 7.779, 10.672], [8.376, 9.32, 8.021], [3.497, 2.488, 13.609], [0.708, 2.658, 12.905], [3.107, 3.1, 7.167], [0.102, 6.146, 7.002], [7.594, 2.522, 5.608], [7.888, 10.376, 5.741], [1.176, 9.508, 11.782], [9.104, 5.886, 6.473], [1.35, 9.315, 8.202], [3.679, 1.245, 10.681], [9.878, 0.265, 9.953], [0.288, 5.432, 10.916], [2.081, 4.222, 7.702], [1.308, 1.248, 7.478], [0.946, 4.78, 6.695], [2.177, 1.953, 5.094], [2.976, 5.058, 10.607], [8.712, 1.345, 7.801], [6.397, 0.474, 11.01], [7.343, 9.203, 6.741], [6.665, 4.953, 6.2], [6.146, 4.242, 9.668], [1.139, 9.95, 5.614], [6.743, 0.384, 12.555], [3.578, 6.152, 9.536], [8.544, 0.18, 8.925], [5.803, 9.532, 7.133], [6.145, 2.661, 7.671], [0.892, 7.412, 6.352], [7.179, 6.339, 8.359], [5.311, 5.661, 17.958], [1.295, 3.769, 9.051], [10.414, 10.452, 11.495], [2.012, 0.276, 8.589], [4.918, 3.121, 5.356], [2.919, 7.548, 9.984], [10.025, 1.533, 5.512], [2.17, 0.841, 10.116], [8.864, 8.079, 12.14], [4.23, 2.411, 9.677], [3.613, 2.255, 5.867], [7.014, 5.186, 13.536], [4.95, 6.9, 13.19], [1.879, 9.719, 22.057], [8.885, 8.047, 23.188], [0.146, 5.611, 21.579], [1.898, 1.634, 19.103], [8.947, 2.697, 20.948], [7.97, 4.011, 14.812], [8.895, 4.621, 22.085], [0.312, 5.84, 13.885], [5.225, 7.6, 19.1], [7.136, 6.802, 23.316], [0.895, 6.775, 15.542], [7.048, 1.274, 20.806], [5.384, 1.655, 22.762], [2.018, 6.382, 17.739], [6.982, 8.075, 17.892], [8.67, 9.834, 18.643], [2.169, 6.417, 13.15], [6.691, 3.703, 16.374], [3.626, 0.32, 22.595], [7.128, 0.319, 22.606], [5.383, 8.056, 23.181], [0.032, 8.843, 19.895], [3.802, 1.134, 20.736], [3.809, 0.662, 17.153], [6.651, 0.704, 16.828], [3.638, 9.242, 23.898], [0.078, 6.281, 19.529], [8.886, 1.651, 22.778], [0.033, 0.246, 18.976], [5.205, 2.169, 16.62], [3.531, 10.458, 19.07], [3.646, 5.614, 21.578], [3.648, 3.645, 20.552], [1.885, 1.655, 22.76], [3.579, 6.188, 19.63], [1.874, 7.149, 21.381], [6.901, 4.546, 18.367], [5.544, 9.928, 19.114], [0.488, 0.846, 16.977], [3.908, 3.988, 13.275], [1.896, 2.717, 20.981], [5.396, 4.628, 22.075], [8.903, 1.864, 19.058], [0.125, 0.317, 22.605], [5.376, 7.148, 21.375], [3.636, 6.8, 23.318], [5.842, 2.522, 18.7], [0.131, 9.237, 23.906], [3.53, 8.675, 19.947], [7.153, 0.689, 18.773], [7.125, 9.24, 23.906], [2.378, 8.987, 15.36], [1.895, 4.625, 22.076], [0.136, 6.797, 23.324], [3.476, 3.301, 17.255], [7.151, 5.612, 21.577], [0.175, 3.68, 20.554], [0.804, 3.902, 17.211], [9.461, 5.2, 15.397], [5.385, 9.72, 22.046], [7.02, 8.967, 16.076], [7.18, 3.82, 20.376], [10.474, 5.654, 17.211], [8.888, 7.724, 19.151], [5.4, 2.739, 20.996], [1.882, 8.051, 23.186], [3.615, 5.803, 15.693], [8.64, 5.259, 17.941], [0.119, 1.157, 20.81], [8.889, 7.144, 21.38], [8.879, 9.715, 22.06], [1.77, 7.714, 19.401], [3.554, 5.132, 17.608], [7.077, 6.364, 19.686], [3.946, 9.644, 16.11], [9.756, 7.309, 13.23], [5.413, 9.488, 15.131], [0.231, 9.343, 16.017], [1.882, 2.334, 14.005], [8.22, 2.181, 14.273], [1.756, 9.532, 18.321], [10.397, 1.308, 12.447], [4.067, 8.18, 17.345], [8.143, 0.482, 13.704], [3.758, 5.646, 13.863], [4.813, 0.034, 10.772], [2.845, 8.184, 11.958], [9.902, 7.796, 17.387], [8.653, 9.814, 15.08], [1.701, 2.361, 17.379], [2.656, 7.293, 16.176], [10.306, 3.891, 13.409]]}, "structure_after_r2SCAN": {"cell_angstrom": [10.5, 10.5, 29.0], "elements": "Si O Si O O O O Si Si Si O Si Si O O O O O Si O O O Si Si O O Si O O Si Si O Si O O O O O Si O O Si O O O O O Si Si O O O O Si Si O O O O O O Si Si O O O O Si O Si O O O Hf Hf O Hf Hf O Hf Hf O O O O O O O O O Hf Hf Hf O O O O O O O Hf Hf Hf Hf O O O O Hf O O O Hf O O Hf O O O O O Hf O O O O O Hf O O O O Hf O Hf Hf Hf Hf O O O O O Hf Ga O Ga O O Eu O O O O O Ga Ga O Eu O O Ga Ga O", "tags": "11111001000011011001110101010110000100111000010100101100000111001011101122211121121121111122211112121112121211111212221211212212111211111211122111111111111111111111", "positions_angstrom": [[6.584, 5.766, 9.71], [8.908, 9.633, 12.226], [1.372, 4.352, 10.513], [4.156, 2.102, 14.674], [1.13, 3.056, 11.436], [4.228, 0.771, 6.041], [3.615, 0.023, 8.395], [9.598, 6.304, 9.986], [8.544, 1.323, 6.156], [1.654, 8.799, 6.661], [7.317, 7.693, 6.138], [6.32, 3.353, 6.193], [6.208, 7.102, 13.438], [5.103, 6.49, 9.909], [10.498, 6.438, 8.582], [6.78, 7.83, 14.762], [8.107, 5.619, 10.405], [3.289, 8.769, 6.492], [4.272, 9.977, 7.01], [7.311, 10.279, 9.951], [3.571, 1.888, 12.105], [6.927, 7.773, 12.09], [1.027, 1.058, 5.872], [5.716, 2.826, 9.228], [3.034, 5.487, 8.058], [6.599, 2.046, 10.31], [7.544, 6.204, 6.78], [9.247, 7.835, 10.443], [8.376, 9.32, 8.021], [3.213, 2.618, 13.491], [0.473, 2.682, 12.867], [3.107, 3.1, 7.167], [0.102, 6.146, 7.002], [7.594, 2.522, 5.608], [7.888, 10.376, 5.741], [1.009, 9.809, 11.936], [9.104, 5.886, 6.473], [1.35, 9.315, 8.202], [3.654, 1.325, 10.629], [9.797, 0.359, 10.006], [0.184, 5.449, 10.887], [2.081, 4.222, 7.702], [1.308, 1.248, 7.478], [0.946, 4.78, 6.695], [2.177, 1.953, 5.094], [2.852, 5.019, 10.613], [8.712, 1.345, 7.801], [6.382, 0.592, 11.002], [7.343, 9.203, 6.741], [6.665, 4.953, 6.2], [6.005, 4.311, 9.614], [1.139, 9.95, 5.614], [6.765, 0.676, 12.545], [3.48, 6.161, 9.579], [8.544, 0.18, 8.925], [5.803, 9.532, 7.133], [6.145, 2.661, 7.671], [0.892, 7.412, 6.352], [7.179, 6.339, 8.359], [4.643, 6.054, 17.847], [1.25, 3.762, 9.014], [10.124, 10.508, 11.593], [2.012, 0.276, 8.589], [4.918, 3.121, 5.356], [2.79, 7.539, 10.04], [10.025, 1.533, 5.512], [2.172, 0.833, 10.106], [8.516, 8.1, 11.887], [4.185, 2.429, 9.568], [3.613, 2.255, 5.867], [6.526, 5.514, 13.66], [4.569, 7.189, 13.185], [1.193, 10.083, 21.84], [8.199, 8.412, 22.971], [-0.54, 5.975, 21.362], [1.228, 1.986, 18.955], [8.254, 3.072, 20.773], [7.403, 4.566, 15.151], [8.209, 4.985, 21.868], [0.051, 6.025, 13.741], [4.577, 7.995, 18.834], [6.45, 7.166, 23.098], [0.336, 7.248, 15.337], [6.396, 1.652, 20.631], [4.698, 2.019, 22.545], [1.304, 6.923, 17.554], [6.346, 8.508, 17.723], [8.015, 10.256, 18.418], [1.88, 6.739, 13.073], [5.793, 4.08, 16.337], [2.94, 0.684, 22.378], [6.442, 0.683, 22.389], [4.697, 8.42, 22.964], [-0.642, 9.3, 19.714], [3.126, 1.486, 20.535], [3.173, 0.978, 16.992], [6.009, 1.067, 16.7], [2.952, 9.606, 23.681], [-0.706, 6.676, 19.296], [8.2, 2.015, 22.561], [-0.674, 0.735, 18.765], [4.529, 2.529, 16.55], [2.837, 10.816, 18.872], [2.96, 5.978, 21.361], [2.958, 4.002, 20.37], [1.199, 2.019, 22.543], [2.843, 6.502, 19.401], [1.188, 7.513, 21.164], [6.206, 4.899, 18.214], [4.862, 10.287, 18.967], [-0.136, 1.36, 16.823], [3.323, 4.187, 13.326], [1.193, 3.096, 20.799], [4.71, 4.992, 21.858], [8.223, 2.25, 18.874], [-0.561, 0.681, 22.388], [4.69, 7.512, 21.158], [2.95, 7.164, 23.101], [5.138, 2.823, 18.62], [-0.555, 9.601, 23.689], [2.816, 9.026, 19.7], [6.454, 1.047, 18.626], [6.439, 9.604, 23.689], [1.944, 9.356, 15.108], [1.209, 4.989, 21.859], [-0.55, 7.161, 23.107], [2.822, 3.654, 17.13], [6.465, 5.976, 21.36], [-0.513, 4.062, 20.365], [0.328, 4.435, 17.23], [9.168, 5.512, 15.147], [4.699, 10.084, 21.829], [6.595, 9.439, 15.908], [6.498, 4.184, 20.202], [9.831, 6.094, 16.977], [8.22, 8.222, 19.014], [4.703, 3.094, 20.792], [1.196, 8.415, 22.969], [2.972, 6.074, 15.651], [7.888, 5.296, 17.266], [-0.574, 1.562, 20.619], [8.203, 7.508, 21.163], [8.193, 10.079, 21.843], [1.045, 8.121, 19.205], [2.818, 5.516, 17.581], [6.555, 6.674, 19.423], [3.483, 10.01, 15.9], [9.276, 7.112, 12.876], [4.965, 9.762, 14.955], [-0.188, 9.708, 15.903], [1.665, 2.096, 13.816], [7.828, 2.865, 14.42], [1.039, 9.894, 18.048], [9.862, 1.414, 12.596], [3.5, 8.548, 17.162], [7.984, 1.219, 13.756], [3.386, 5.886, 13.854], [4.79, 0.13, 10.829], [2.763, 8.485, 11.968], [9.171, 8.136, 17.211], [8.257, 10.395, 15.048], [1.064, 2.788, 17.242], [2.103, 7.677, 15.978], [10.416, 4.033, 13.474]]}, "run_times": ["melt and quench of 2 cells with the learned potential PET-MAD, 64 runs (164 atoms): 3,142 to 5,667 s each on 4 vCPUs (AMD EPYC).", "r²SCAN relaxation in VASP, 128 runs (164 atoms): 1,102 to 7,473 s each on 16 vCPUs (AMD EPYC, Intel Xeon).", "HSE06 single point in VASP, 4 runs (164 atoms): 1,458 to 1,995 s each on 16 vCPUs (AMD EPYC, Intel Xeon)."]}